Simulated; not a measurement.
{"formula": "La2Sc2Sn2O", "space_group": "I4/mmm", "property": "surface energy and work function", "of": {"face": "(1 0 3)", "terminations": ["ScO, with Sn at 0.46 Å beneath it as cut", "Sn, with La2Sc at 1.30 Å beneath it as cut"]}, "method": {"name": "r²SCAN on a slab", "program": "dft", "known_error": "In our r²SCAN tests on four faces of Fe and Ni, work functions were 0.25 to 1.0 eV too low, and Fe's mean surface energy matched measurement; other magnets' are untested."}, "notes": ["The slab was started in the crystal's magnetic order, and no other was tried at the face.", "The surface stress is rough: in our test on one face of a metal, it went from 0.8 to 1.9 N/m with the mesh and the thickness.", "The cut breaks 12.3 La–Sn (3.28 to 3.48 Å), 8.2 La–Sc (3.71 Å), 4.1 Sc–Sc (3.16 Å), 4.1 Sc–Sn (3.07 Å), 2.1 La–O (2.96 Å) and 2.1 Sc–O (2.24 Å) bonds per nm², for the two new faces together.", "The slab's two sides differ, so its energy and stress are their means, and any pair of numbers is in the order of the terminations.", "The slab is bare and stoichiometric. A learned potential (PET-OMat) chose its cut and starting positions, from which r²SCAN relaxed it, with its middle held. A reconstruction may have been missed, and no other thickness was tried.", "The values leave out spin–orbit coupling.", "The remaining notes are on the crystal's structure and ground state.", "r²SCAN can give a metal moments that are too large, or that the real one lacks, and can choose the wrong order."], "structure": {"cell": {"a": 4.473, "c": 17.102}, "sites": [["La", "4e", 0, 0, 0.1729], ["Sc", "4c", 0, 0.5, 0], ["Sn", "4e", 0, 0, 0.3767], ["O", "2a", 0, 0, 0]], "relaxed_in": "r²SCAN", "starting_structure": "a calculated one from the Alexandria database", "slab": {"atoms": 21, "thickness_A": 10.6, "surface_cell": {"a": 4.47, "b": 11.1, "gamma": 101.6}}}, "values": {"mean_surface_energy_J_per_m2": 1.18, "work_function_eV": [3.16, 3.89], "mean_tensile_surface_stress_averaged_over_directions_N_per_m": 0.8, "outer_atoms_move_out_from_slab_middle_A": [{"Sc": -0.1, "O": -0.29}, {"Sn": -0.08}]}, "ground_state": {"method": "r²SCAN", "program": "dft", "energy_above_hull_meV_per_atom": 0, "magnetic_order": "ferromagnetic", "kind_of_order_is_decided_in_this_method": false}, "notes_on_the_results": {"notes": ["Another cut of this face gives 1.17 J/m²."]}, "run_times": {"this_property": ["The learned potential PET-OMat, first guess at the structure, which DFT may not use (7 atoms): 10 s on 4 vCPUs (Intel Xeon).", "The learned potential PET-OMat, screening and relaxations of candidate slabs, 3 runs (at most 96 atoms): from 37 s (1 face) to 1.9 min (13 faces) on 16 vCPUs, summing to 3.2 min.", "r²SCAN relaxation in a fixed cell, 5 runs (spin-polarised, cell with vacuum): from 24 s (14 atoms, 81 k-points, 5 steps) to 10 min (42 atoms, 27 k-points, 6 steps) on 16 vCPUs, summing to 27 min.", "r²SCAN single point, 10 runs (spin-polarised): from 17 s (14 atoms, 169 k-points, cell with vacuum) to 5.5 min (21 atoms, 78 k-points, cell with vacuum) on 16 vCPUs, summing to 25 min.", "Together these used 15 vCPU-hours.", "These runs were for 5 cuts of its faces together."]}}